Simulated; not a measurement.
{"formula": "Pb2As2O7", "space_group": "C2/m", "property": "refractive index and optical absorption", "method": {"name": "r²SCAN by independent particles, moved to HSE06's gap, without excitons, local fields, phonons or spin–orbit coupling", "program": "dft", "known_error": "In our tests on 54 crystals with direct gaps over 1.2 eV, it missed the refractive index measured below the gap by 3% on average, while Abbe numbers were about a quarter too high, and absorption near the edge was often only half the measured."}, "notes": ["If p, d or f levels of Pb form a band edge, spin–orbit coupling mixes them, which can brighten a weak or forbidden transition, though not one that parity forbids, and can shrink the spread between polarisations.", "The onsets share the error of HSE06's gap. In our tests on 56 compounds of Tl, Pb or Bi, HSE06 without spin–orbit coupling missed the measured gap by 0.5 eV on average, and was usually too wide.", "Coordinates of k are in the reciprocal axes of the conventional cell.", "The remaining notes are on the crystal's structure and ground state.", "The gap in r²SCAN is typically 20 to 30% too narrow, by our tests.", "With spin–orbit coupling a gap in r²SCAN is usually too narrow, so it needn't be nearer the real one than the gap without."], "caution": "Some of these results are doubtful; see the notes after them.", "structure": {"cell": {"a": 7.386, "b": 10.106, "c": 4.947, "beta": 100.14}, "sites": [["Pb", "4g", 0, 0.3067, 0], ["As", "4i", 0.2237, 0, 0.4277], ["O", "2c", 0, 0, 0.5], ["O", "4i", 0.3654, 0, 0.7342], ["O", "8j", 0.2444, 0.1397, 0.2556]], "relaxed_in": "r²SCAN", "starting_structure": "a calculated one, made by putting other elements into a structure from the Materials Project or the Crystallography Open Database and relaxing it with the learned potential PET-OMat"}, "values": {"refractive_index_at_long_wavelengths": 1.94, "electronic_permittivity": 3.77, "refractive_index_at_589_nm": 1.99, "refractive_index_at_589_nm_by_polarisation": {"nearly perpendicular to the ab plane": 1.95, "along b": 2.01, "at 8° from a": 2.02}, "birefringence_at_long_wavelengths": 0.058, "birefringence_at_589_nm": 0.072, "abbe_number": 24, "onset_of_direct_absorption_at_1_per_μm_eV": 4.07, "onset_above_band_gap_eV": 0.48, "onset_of_direct_absorption_at_10_per_μm_eV": 4.4, "direct_absorption_at_589_nm_per_μm": 0, "efficiency_of_an_ideal_solar_cell_0.5_μm_thick_by_direct_absorption_percent": 0.0}, "measured": ["Measured on Pb2As2O7 (phase not stated): refractive index 2.03.", "Measured on Pb2As2O7 (P-1): refractive index 2.03 (at 589 nm)."], "ground_state": {"method": "r²SCAN", "program": "dft", "energy_above_hull_meV_per_atom": 41, "magnetic_order": "none"}, "notes_on_the_results": {"notes": ["Every transition is moved up by 0.81 eV, which makes the least direct gap 3.66 eV, as in HSE06. The band gap in HSE06 is 3.58 eV, and without phonons nothing is absorbed between the two.", "The transition across r²SCAN's least direct gap, at the zone-boundary point k = (0, 0, 0.5), is forbidden or nearly so: its Kane energy 2|p|²/m is under 0.01 eV. The first transition at that point whose mean Kane energy is 1 eV or more lies 1.14 eV higher.", "Direct absorption that is under 1 per μm, but can still matter in a thick piece, begins at the least direct gap of 3.66 eV.", "Some polarisation reaches 1 per μm at 4.04 eV, and at 4.41 eV all of them do, a spread of 0.36 eV. The first polarisation lies along b and the last at 21° from c, 90° apart.", "Up to 11 eV, the mean ε₂, smoothed by 0.1 eV, has a peak of 4.7 at 6.8 eV.", "Spin–orbit coupling, which is left out, narrows the least direct gap by 0.22 eV, and may move the onsets by as much."]}, "run_times": {"this_property": ["HSE06 single point with band energies (11 atoms, 54 k-points, bands at 6 k-points): 9 s on 16 vCPUs (AMD EPYC).", "r²SCAN single point with independent-particle optics (11 atoms, 96 k-points, 48-point k-mesh for the optics, 88 bands, k·p interpolation between the k-points): 64 s on 4 vCPUs (Intel Xeon).", "r²SCAN single point with independent-particle optics (11 atoms, 96 k-points, 1 k-point for the optics, 19 empty bands): 17 s on 4 vCPUs (Intel Xeon).", "Together these used 7.8 vCPU-minutes."]}}